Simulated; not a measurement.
{"formula": "In2Bi", "space_group": "P6_3/mmc", "property": "Bader charges", "method": {"name": "r²SCAN+rVV10, with Bader's analysis of the density", "program": "our DFT code", "known_error": "In our tests on over 100 crystals, our DFT code's and VASP's mean charges of an element differed by 0.01 e in the median, and by about 0.3 e at most, in perchlorates, where our DFT code's match a calculation with all the electrons."}, "notes": ["A Bader charge is not an oxidation state: in a salt it's usually smaller, and in an alloy it also counts how the atoms share the space.", "Our own script averages the atoms' charges, and gives any maximum of the density on a bond between two like atoms of a non-metal or metalloid to those atoms.", "Electrons between the atoms, as in an electride, count as an atom's unless the density has a maximum there.", "The values leave out spin–orbit coupling."], "caution": "The crystal's structure or ground state is in some doubt; see the notes after the results.", "structure": {"cell": {"a": 5.494, "c": 6.492}, "sites": [["In", "2a", 0, 0, 0], ["In", "2c", "1/3", "2/3", 0.25], ["Bi", "2d", "1/3", "2/3", 0.75]], "relaxed_in": "r²SCAN+rVV10", "starting_structure": "a calculated one from the Materials Project"}, "values": {"mean_charges_e": {"In": 0.19, "Bi": -0.38}, "mean_basin_volumes_Å3": {"In": 25.9, "Bi": 33.1}}, "ground_state": {"method": "r²SCAN+rVV10", "program": "our DFT code", "energy_above_hull_meV_per_atom": 48, "magnetic_order": "none"}, "notes_on_the_results": {"notes": ["The remaining notes are on the crystal's structure and ground state.", "Only estimates put some other structures of this formula higher, so one may still be lower. They rest on stored DFT results in our DFT code's r²SCAN, shifted by a fit to the scale of our DFT code's r²SCAN+rVV10. Only the shift depends on structures that a learned potential relaxed."]}, "run_times": {"this_property": ["Our DFT code, r²SCAN+rVV10 single point with Bader charges (6 atoms, 648 k-points): 15 s on 4 vCPUs (AMD EPYC)."]}}